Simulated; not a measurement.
{"formula": "LaBiCu2O2Se2", "space_group": "P4mm", "property": "point defect", "of": {"defect": "F on O's site"}, "method": {"name": "r²SCAN supercell at one k-point, searched from several starting structures in PBEsol, relaxed in VASP, given its energies by single points in our DFT code, corrected for its size, and set against HSE06's band edges", "program": "VASP 6.6.1 for the supercells' structures, with our DFT code for their energies, our DFT code for the band edges and the permittivity, and pydefect 0.10.1 for the correction", "known_error": "Twenty donors' levels were 0.15 eV from measured ones on average, but the seven deeper than 0.1 eV were 0.4 off and the worst 1.4; formation energies were 0.5 eV off for Schottky and Frenkel pairs, nearly all in halides, and a like calculation of neutral oxygen vacancies was 0.8 eV off. All those tests but the oxygen vacancies' had VASP's energies for the supercells, and not our DFT code's. The cells weren't relaxed again in our DFT code, which would usually change the energies only slightly."}, "notes": ["F₂ and O₂ are taken as no richer than at 1000 K and 1 bar, and all else is at 0 K.", "Only the nearest neighbours are listed, so longer bonds may be left out.", "The remaining notes are on the crystal's structure and ground state.", "r²SCAN binds monovalent Cu in oxides too weakly against divalent Cu and the metal, by about 0.1 eV for each Cu atom in our test against measurement. So it makes Cu₂O unstable against CuO and Cu, though the real one is stable.", "The ground state's two gaps alone don't show whether spin–orbit coupling has inverted the bands.", "r²SCAN puts Cu's and Ag's filled d levels too high, so such a compound's gap is typically 0.6 to 1.1 eV too narrow, and can close.", "With spin–orbit coupling a gap in r²SCAN is usually too narrow, unless the bands are inverted, so it needn't be nearer the real one than the gap without."], "caution": "Some of these results are doubtful; see the notes after them.", "structure": {"cell": {"a": 3.994, "c": 8.902}, "sites": [["La", "1a", 0, 0, 0], ["Bi", "1b", 0.5, 0.5, 0.2795], ["Cu", "2c", 0.5, 0, 0.6483], ["O", "2c", 0.5, 0, 0.1498], ["Se", "1a", 0, 0, 0.4843], ["Se", "1b", 0.5, 0.5, 0.8223]], "relaxed_in": "r²SCAN", "starting_structure": "a calculated one from the Open Quantum Materials Database"}, "values": {"host_band_gap_eV": 1.01, "stable_charges": [1, 0], "transition_levels": [{"charges": "+1/0", "above_valence_band_eV": 1.01, "below_conduction_band_eV": 0.0, "kind": "shallow donor"}], "formation_energy_with_fermi_level_at_valence_band_top_eV": {"+1": 0.45, "0": 1.45}, "formation_energy_with_fermi_level_in_mid_gap_eV": 0.95, "growth_for_these_energies": {"favours_the_defect": "most", "chemical_potentials_from_elements_at_0_K_eV": {"F": -4.06, "O": -2.06}, "in_equilibrium_with": ["the phases into which the crystal would decompose, in its place", "elemental Cu", "solid BiCuOSe from the Materials Project", "solid LaCuOSe from the Materials Project", "solid Bi₂Se₃ from the Materials Project", "solid Cu₃Se₂ from the Materials Project", "solid LaOF from the Materials Project"]}}, "ground_state": {"method": "r²SCAN", "program": "our DFT code", "energy_above_hull_meV_per_atom": 8, "magnetic_order": "none"}, "notes_on_the_results": {"notes": ["Charges from +1 to −1 were calculated, in a supercell of 64 atoms whose images lie 11.3 Å apart. There, at one mean-value k-point, away from Γ, VASP relaxed eleven defect structures with PBEsol, and then, with r²SCAN, the best at each charge that the defect held. A relaxation stops, often at its first step in the second functional, once it is predicted to gain under 4 meV more in the first or 8 meV in the second, and that gain is counted. One that runs out of steps may have up to 50 meV left. The size correction (after Kumagai and Oba) uses a static permittivity of 23 to 63 by axis, from our DFT code's perturbation theory with r²SCAN. That functional gives this crystal a direct gap of only 0.48 eV, so the permittivity is a rough one, from a coarse k-mesh that avoids the points of high symmetry.", "Aligned by the mean electrostatic potential, HSE06's valence-band top lies 0.57 eV below r²SCAN's, and its conduction-band bottom 0.03 eV above r²SCAN's, whose gap is 0.41 eV with the supercell's settings. These values leave out spin–orbit coupling, which narrows the ground state's gap by 0.22 eV. Unless it is said below, a deep level stays put while those edges move, so its depth changes by that edge's shift.", "The formation energies and levels are from single points in our DFT code with r²SCAN, at the same k-point, on the structures that VASP relaxed: the perfect cell's and the defect's at charges of +1 and −1. The elements' energies are our DFT code's too, as the chemical potentials are. The structures, the spins, the orbitals that decide which states count and the band masses are VASP's. So are r²SCAN's own gap and band edges above.", "The level (+1/0) is shallow: no deeper state of its electron was found by a search that began in PBEsol, and a hydrogen-like model with a calculated band mass of 0.2 free-electron masses binds it by under 0.01 eV.", "At a charge of +1, it has 2 La at 2.41 Å, 2 Bi at 2.60 Å and 4 O at 2.79 Å, where O had 2 Bi at 2.31 Å, 2 La at 2.40 Å and 4 O at 2.82 Å.", "These energies put the crystal 8 meV per atom above its competing phases of other formulas, which is within the functional's error, so it is taken as level with them, which narrows the chemical potentials' range or fixes them.", "At a charge of −1 the extra electrons spread widely from each of the search's usual starting structures that settled in PBEsol, whose conduction band lies too low. So four distorted starting structures were relaxed again at a k-point where that band lies 0.81 eV higher. The lowest structure that kept those electrons localised was relaxed in r²SCAN at the usual k-point, and kept them there too.", "With the Fermi level at the valence-band top, the formation energy is 3.88 eV at a charge of −1. By these runs that charge is never stable, and in a larger cell the defect may not keep it."]}, "run_times": {"this_property": ["Our DFT code, r²SCAN single point, 2 runs (8 atoms): 7 s (64 k-points) and 7 s (294 k-points) on 4 vCPUs (AMD EPYC).", "Our DFT code, HSE06 single point with band energies (8 atoms, 147 k-points, bands at 1 k-point): 56 s on 16 vCPUs (AMD EPYC).", "Our DFT code, r²SCAN single point with band energies (8 atoms, 128 k-points, bands at 4 k-points): 9 s on 4 vCPUs (AMD EPYC).", "Our DFT code, r²SCAN DFPT permittivity and Born charges with their ground state (8 atoms, 64 k-points): 4.7 min on 4 vCPUs (AMD EPYC).", "Our DFT code, r²SCAN DFPT Γ-point phonons with their ground state (8 atoms, 64 k-points): 21 min on 4 vCPUs (AMD EPYC).", "pydefect, finite-size charge corrections, 11 runs: 2 to 3 s each on 4 vCPUs (AMD EPYC), summing to 29 s.", "Our DFT code, r²SCAN single point, 3 runs (64 atoms, 1 k-point): from 34 s to 48 s (charged cell) on 4 vCPUs (Intel Xeon), summing to 2.1 min.", "Its runs, timed or not, include those on the perfect crystal, and any on an element, but not those behind its hull of competing phases."]}}